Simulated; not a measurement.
{"what": "Modifying a surface, as before an etch: OH replaced by Br, on a rearranged form of amorphous Ta₂O₅ with OH", "coverage": "1 exchange in the cell, which is 0.8 per nm²", "series": "The coverage changes, through 1, 2, 3 and 4 in the cell.", "method": "Plane-wave PAW DFT in our DFT code, with a smooth cutoff centred on 570 eV, a Γ-centred 2×2 mesh, a dipole correction, and Gaussian smearing of 0.02 eV, extrapolated to zero. Slabs and gases were relaxed in r²SCAN+rVV10. RPBE, rev-vdW-DF2 and HSE06 are single points on the r²SCAN+rVV10 structures and lattice, and of those only rev-vdW-DF2 has dispersion. The cell keeps the untreated lattice, so a modified layer can be strained. Energies have no zero-point, thermal or spin–orbit terms, and none is a barrier. Each slab's energy had a search for lower electronic states, spin-polarised ones included (a lighter one in HSE06). Each gas is the lowest of a few shapes, in each functional's own lowest spin, which needn't be the measured ground state.", "starting_surface": "Ta₂₄H₁₂O₆₆, over 127.0 Å². The slab was cut from a glass that the learned potential PET-MAD-S 1.6 quenched from the melt, and that r²SCAN+rVV10 relaxed to zero stress. Its lower part is held, and carries three split water molecules. That potential placed the water, and annealed the slab, and r²SCAN+rVV10 then chose among several forms. This is one patch of 1.3 nm² of one glass, whose sites differ from each other and from other patches'. All that, and any count in its name, describes the surface as it was first made. A further search with nothing added, on learned potentials and then in DFT, found a rearranged form, which is the start here. Its energy against the first, in eV a cell, is -1.00 in r²SCAN+rVV10, -0.46 in RPBE and -0.94 in rev-vdW-DF2. Back bonds broken: 5 Ta–O. New ones: 2 Ta–O. It has 2 fewer OH and 1 more H₂O. Some H has gone into the slab, down to 3.2 Å under the first form's top cation. Atoms other than H, N, O, S and halogens that lie over 1.2 Å from the first places that they best match: 1 Ta (up to 2.4 Å). A real surface needn't have this form.", "search": "Basin hopping with short anneals, on the learned potentials PET-MAD-XS and PET-MAD-S (1.6), which have no spin, tried 4,773 structures, with the added atoms on the surface, in its bonds and beneath it. The lowest from a search that began on the surface as it was first made was a start and a candidate too. The lowest structures at a neighbouring coverage (after a further search) and with other added elements were also tried here, first on a learned potential. The structure shown was missed by this coverage's own search, and made from the lowest with another element in the added one's place. The surface's own atoms could move, but none was added or lost beyond the exchange, which fixes only the net composition. A structure didn't count if a molecule had come off (but for a hydride that hydrogen bonds hold), if two like added atoms had bonded, if one lay among the held atoms, or if it stood over 6 Å above the starting top. DFT calculated 18 of them and relaxed 9, with PET-MAD-S choosing the optimiser's steps. The lowest in this cell needn't be the real surface's form, nor one that it can reach.", "known_errors": "This surface's values haven't been checked against measurements. On elemental metals, r²SCAN+rVV10 overbound 14 measured adatoms by a mean 12% of their bonds (0.41 eV), and RPBE erred by 5%. Against nine measured enthalpies of reactions among main-group gases, the bare electronic energies were off by a mean 2% (0.16 eV) in r²SCAN+rVV10, 8% in RPBE, 5% in rev-vdW-DF2 and 2% in HSE06. Against four of tungsten's fluorides, which also lack spin–orbit coupling, r²SCAN+rVV10 overbound by a mean 7% (0.9 eV). Removal energies haven't been checked against measurements, and aren't etch rates. They can jump by several eV between coverages, with how well the hole heals. Of about 1,600 whose remaining atoms another calculation also reached, a fifth were over 10% lower with the rest in its lowest known form. RPBE's removal energies can be far below the others'. In one test each on Si, TiN and HfO₂, relaxing the slabs in RPBE at its own volume raised them by 1, 5 and 19% (up to 0.65 eV), which closed under a fifth of that difference. A second search, twice as hard and from another seed, ended over 0.05 eV a cell above or below the first in 3 of 78 plain overlayers, and in 33 of 76 rebuilt layers. Those 33 differed by a median 3% of the mean reaction energy (0.04 eV), and four by over 10%. On the same structures and one k-point, VASP differed from our DFT code by a mean 0.7% in both 173 reaction energies (0.01 eV) and 100 removal energies (0.03 eV).", "lowest_structure_in_r²SCAN+rVV10": "The added atoms lie on the surface, and break none of its back bonds.", "reaction_energies_eV (negative is downhill)": [{"reaction": "OH(surface) + HBr(g) → Br(surface) + H₂O(g)", "mean_from_the_starting_surface": {"r²SCAN+rVV10": -0.27, "RPBE": -0.21, "rev-vdW-DF2": -0.24, "HSE06": -0.26}, "methods_on_its_sign": "they agree"}, {"reaction": "OH(surface) + 1/2 Br₂(g) → Br(surface) + 1/2 O₂(g) + 1/2 H₂(g)", "mean_from_the_starting_surface": {"r²SCAN+rVV10": 1.69, "RPBE": 1.68, "rev-vdW-DF2": 1.75, "HSE06": 1.81}, "methods_on_its_sign": "they agree"}], "the_modified_layer": {"about": "All in r²SCAN+rVV10, as means over each group. For the surface's own atoms, two numbers are the values before and after the modification. Bonds are judged by distance. A back bond joins two of the starting surface's atoms, other than H and terminal groups, and counts as broken once it's 25% longer or another atom has gone into it. ICOHP (more negative for a stronger covalent bond, and not a bond energy) and the bond order ICOBI come from our DFT code's own, still provisional projection, and compare only between bonds of the same elements. Bader's charges are left out where their basins are in doubt. Löwdin's depend on the projection, and show only trends.", "added_atoms": [{"atoms": "1 Br, bonded to 1 Ta", "height_over_those_Å": 1.97, "Bader_charge_e": -0.62, "Löwdin_charge_e": -0.39, "Br–Ta": {"length_Å": 2.601, "ICOHP_eV": -3.76, "ICOBI": 0.66}}], "lowest_and_highest_added_atom_over_the_starting_top_Å": [-2.34, -2.34], "mean_distance_to_the_nearest_like_added_atom_Å": {"Br": 11.13}, "the_surface's_atoms": [{"atoms": "1 Ta, bonded to 1 Br of the added atoms", "rise_Å": -0.1, "Bader_charge_e": [3.05, 2.95], "change_of_Löwdin_charge_e": -0.09, "back_bonds_an_atom": {"before": 5.0, "kept": 5.0}, "kept_back_bonds": {"to": "O", "length_Å": [2.019, 1.981], "ICOHP_eV": [-5.79, -6.31], "ICOBI": [0.698, 0.789]}}], "broken_back_bonds_in_the_cell": 0}, "levels_eV": {"about": "The edges are the highest filled and lowest empty levels on the mesh, from the vacuum over the top face. The whole slab's are often states of its untreated back, so the upper half's take only levels with a third or more of their weight above about the starting slab's middle, and can jump by 1 eV or more as a level crosses that share. They are a thin slab's, which may be surface states, and aren't the bulk's ionisation energy or electron affinity.", "edges": {"r²SCAN+rVV10": {"before": {"whole_slab": [-7.5, -3.76], "upper_half": [-7.5, -3.62]}, "after": {"whole_slab": [-7.13, -3.81], "upper_half": [-7.13, -3.65]}}, "HSE06": {"before": {"whole_slab": [-8.31, -3.5], "upper_half": [-8.31, -3.35]}, "after": {"whole_slab": [-7.67, -3.56], "upper_half": [-7.67, -3.36]}}}, "rise_of_the_vacuum_level_over_the_held_atoms'_potential": {"r²SCAN+rVV10": 0.03, "RPBE": 0.04, "rev-vdW-DF2": 0.02, "HSE06": 0.03}}, "other_structures": {"others_that_r²SCAN+rVV10_relaxed_to_within_0.01_to_0.2_eV_a_cell": 3, "some_with_other_sites_or_bonds (which needn't be the next lowest)": [{"r²SCAN+rVV10_energy_above_this_one_eV_a_cell": 0.44, "added_atoms": "1 Br bonded to 1 Ta. Broken bonds of the surface's own: 3. New ones: 1."}]}, "structure": {"about": "Relaxed in r²SCAN+rVV10, in Cartesian Å, and without its 67 deepest atoms.", "cell": [[11.128, 0.0, 0.0], [-0.443, 11.412, 0.0], [0.0, 0.0, 32.0]], "added": ["Br 0.86 11.21 12.21"], "others": ["H 6.90 10.89 14.69", "H 3.86 0.24 14.11", "O 4.81 0.10 14.03", "O 6.93 10.66 13.75", "H 8.29 11.02 12.79", "Ta 5.41 10.92 12.55", "O 4.58 9.11 12.46", "H 9.74 11.28 12.08", "O 8.77 11.27 11.95", "O 6.62 1.26 11.88", "O 5.69 6.82 11.40", "O 4.36 0.00 11.33", "O 8.44 6.01 11.25", "O 6.53 10.12 11.10", "O 0.25 6.66 10.99", "Ta 4.19 8.05 10.97", "O 6.57 4.01 10.97", "O 3.04 6.45 10.94", "O 8.97 8.74 10.84", "O 2.59 9.08 10.61", "O 9.13 2.87 10.57", "Ta 7.18 2.20 10.41", "Ta 6.76 5.75 10.39", "Ta 2.54 10.94 10.24", "Ta 9.66 7.11 10.22", "Ta 8.08 10.35 10.11", "Ta 1.59 5.79 9.97", "O 0.84 3.91 9.92", "O 2.49 1.39 9.76", "O 9.87 11.09 9.64", "O 7.84 0.66 9.49", "O 4.87 8.62 9.33", "O 5.63 2.27 9.23"]}, "run_times": ["r²SCAN+rVV10 relaxation of the starting surface in our DFT code, with other functionals' single points, 2 runs (102 atoms): 768 to 1,795 s each on 16 vCPUs (AMD EPYC, AMD EPYC 9755).", "r²SCAN+rVV10 relaxations of a gas in our DFT code, with other functionals' single points, 5 runs (2 to 3 atoms): 29 to 800 s each on 8 vCPUs (AMD EPYC).", "r²SCAN+rVV10 relaxations with the treatment undone, in our DFT code (102 atoms): 892 s on 16 vCPUs (AMD EPYC 9755).", "HSE06 single points in our DFT code, from r²SCAN+rVV10's states, 2 runs (101 to 102 atoms): 59 to 68 s each on one H100.", "basin hopping on the learned potentials PET-MAD-XS and PET-MAD-S (1.6), 3 runs (101 atoms): 923 to 1,044 s each on 16 vCPUs (AMD EPYC, Intel Xeon).", "r²SCAN+rVV10 relaxations of a coverage's candidates in our DFT code, with other functionals' single points, 2 runs (101 atoms): 619 to 6,547 s each on 16 vCPUs (AMD EPYC, AMD EPYC 9755).", "relaxations with a learned potential, and not DFT, 4 runs (101 atoms): 2 s each on one shared H100.", "a look for atoms to remove, on the learned potential PET-MAD-S (1.6): 1 s on 16 vCPUs (AMD EPYC 9755)."]}